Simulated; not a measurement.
{"formula": "Ag2MnSnS4", "space_group": "I-42m", "property": "refractive index and optical absorption", "method": {"name": "r²SCAN by independent particles, moved to HSE06's gap, without excitons, local fields, phonons or spin–orbit coupling", "program": "dft", "known_error": "We have no test on magnets, and in our tests on 54 other crystals with direct gaps over 1.2 eV, it missed the refractive index measured below the gap by 3% on average."}, "notes": ["In a magnet one shift for all transitions is crude, and those within an ion's own shell, which colour many such crystals, are missing.", "The onsets share the error of HSE06's gap. In our tests on eight chalcogenides of divalent manganese, HSE06 missed the measured gap by 0.3 eV on average, and was about 1 eV too narrow in the one oxide.", "The remaining notes are on the crystal's structure and ground state.", "r²SCAN can choose the wrong magnetic order, or give one to a crystal that really has none."], "caution": "Some of these results are doubtful; see the notes after them.", "structure": {"cell": {"a": 5.613, "c": 11.971}, "sites": [["Ag", "4d", 0, 0.5, 0.25], ["Mn", "2a", 0, 0, 0], ["Sn", "2b", 0, 0, 0.5], ["S", "8i", 0.2502, 0.2502, 0.1165]], "relaxed_in": "r²SCAN", "starting_structure": "a calculated one from the Alexandria database"}, "values": {"refractive_index_at_long_wavelengths": 2.51, "electronic_permittivity": 6.29, "refractive_index_at_589_nm": 2.69, "refractive_index_at_589_nm_by_polarisation": {"across c": 2.65, "along c": 2.77}, "birefringence_at_long_wavelengths": 0.055, "birefringence_at_589_nm": 0.13, "abbe_number": null, "onset_of_direct_absorption_at_1_per_μm_eV": 1.57, "onset_above_band_gap_eV": 0.03, "onset_of_direct_absorption_at_10_per_μm_eV": 2.62, "direct_absorption_at_589_nm_per_μm": 5.8, "efficiency_of_an_ideal_solar_cell_0.5_μm_thick_by_direct_absorption_percent": 30.1}, "ground_state": {"method": "r²SCAN", "program": "dft", "energy_above_hull_meV_per_atom": 13, "magnetic_order": "antiferromagnetic"}, "notes_on_the_results": {"notes": ["Every transition is moved up by 0.70 eV, which makes the least direct gap 1.53 eV, as in HSE06. That is also its band gap.", "The transition across r²SCAN's least direct gap is allowed: its Kane energy 2|p|²/m is 1.96 eV, as a mean over polarisations (2.9 across c and 0.14 along c). That is summed over the 2 transitions within about 0.03 eV of the lowest.", "Some polarisation reaches 1 per μm at 1.54 eV, and at 1.70 eV all of them do, a spread of 0.16 eV. By axis, it is first reached at 1.55 eV across c and 1.69 eV along c.", "Up to 9 eV, the mean ε₂, smoothed by 0.1 eV, has peaks of 5.1 at 4.2 eV, 6.1 at 5.2 eV, 7.7 at 7.5 eV and 6.6 at 8.6 eV.", "Light of 589 nm lies above the direct gap, so the index there is the real part of a complex one, which we haven't tested and which can change fast with the wavelength. The mean index rises by 0.0109 from 656 to 486 nm, for an Abbe number of 155.5, which doesn't count, since the crystal absorbs at or near those wavelengths.", "Sunlight (AM1.5G) offers 27.8 mA/cm² above the band gap of 1.53 eV, of which a film 500 nm thick on a mirror, with no reflection at its front, absorbs 26.5. With only the radiative loss of a perfect absorber with that gap, a film's efficiency would be 30.1%.", "The order of its spins splits polarisations that the given structure makes alike, so the spread of the onsets is unsure, and the birefringence may owe something to that order.", "The remaining notes are on the crystal's structure and ground state.", "The crystal lies 13 meV per atom above another structure of this formula, one built by analogy with a form of Ag₂ZnSnS₄, in space group I-4.", "Without a U, the gap in r²SCAN of a compound with moments on an open d shell can be several times too narrow."]}, "run_times": {"this_property": ["HSE06 single point with band energies (16 atoms, 25 k-points, bands at 5 k-points, spin-polarised): 63 s on 16 vCPUs (AMD EPYC).", "r²SCAN single point with independent-particle optics (16 atoms, 128 k-points, 64-point k-mesh for the optics, 171 bands, k·p interpolation between the k-points, spin-polarised): 86 s on 16 vCPUs (AMD EPYC).", "r²SCAN single point with independent-particle optics (16 atoms, 128 k-points, 1 k-point for the optics, 34 empty bands, spin-polarised): 81 s on 16 vCPUs (AMD EPYC).", "Together these used 61 vCPU-minutes."]}}